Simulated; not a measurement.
{"formula": "C15H14N2", "space_group": "Fdd2", "property": "band gap", "method": {"name": "HSE06, without phonons or spin–orbit coupling, but for the values that name the coupling", "program": "dft", "known_error": ""}, "notes": ["HSE06's band edges were sought on its k-mesh, at points where the ground state's bands lie at or near their edges, and where its own levels pointed to a narrower gap. So a place that symmetry doesn't fix is usually taken from those bands, and is only rough.", "Coordinates of k are in the reciprocal axes of the conventional cell."], "values": {"band_gap_eV": 2.94, "gap_type": "indirect", "valence_top_at": "near k = (0, 0, 0.62)", "conduction_bottom_at": "near k = (0.56, 0, 0)", "least_direct_gap_eV": 3.0, "least_direct_gap_at": "near k = (0, 0, 0.55)", "band_gap_with_spin_orbit_eV": 2.94}, "structure": {"cell": {"a": 9.17, "b": 15.884, "c": 15.057}, "sites": [["C", "8a", 0, 0, 0], ["C", "8a", 0, 0, 0.0941], ["C", "8a", 0, 0, 0.2804], ["C", "8a", 0, 0, 0.3777], ["C", "8a", 0, 0, 0.5663], ["C", "16b", 0.016, 0.4241, 0.6408], ["C", "16b", 0.0176, 0.4247, 0.7326], ["C", "16b", 0.0995, 0.451, 0.9259], ["C", "16b", 0.1022, 0.4518, 0.0177], ["C", "16b", 0.1222, 0.4653, 0.2055], ["H", "16b", 0.0267, 0.3653, 0.6051], ["H", "16b", 0.0302, 0.3657, 0.7678], ["H", "16b", 0.0249, 0.2401, 0.9299], ["H", "16b", 0.0679, 0.1637, 0.8025], ["H", "16b", 0.0716, 0.163, 0.6403], ["H", "16b", 0.1121, 0.4832, 0.275], ["H", "16b", 0.1232, 0.1464, 0.9512], ["N", "8a", 0, 0, 0.6569], ["N", "8a", 0, 0, 0.9231]], "relaxed_in": "r²SCAN+rVV10", "starting_structure": "a measured one from the Crystallography Open Database"}, "ground_state": {"method": "r²SCAN+rVV10", "program": "dft", "energy_above_hull_meV_per_atom": 178, "band_gap_eV": 2.24, "magnetic_order": "none"}, "notes_on_the_results": {"notes": ["Spin–orbit coupling doesn't change the gap in r²SCAN on this structure, and so is taken not to change HSE06's.", "The remaining notes are on the crystal's structure and ground state.", "Its volume ends 7% smaller than in the measured structure from which it began. The calculation leaves out thermal and zero-point expansion."]}, "run_times": {"this_property": ["HSE06 single point with band energies (62 atoms, 3×3×3 k-mesh, bands at 7 k-points): 58 s on 16 vCPUs (AMD EPYC).", "r²SCAN single point, 2 runs (62 atoms): 7 s (3×3×3 k-mesh) and 12 s (72 k-points) on 16 vCPUs (AMD EPYC).", "r²SCAN single point with band energies, 2 runs (62 atoms, 3×3×3 k-mesh): 15 s (bands at 34 k-points) and 17 s (bands at 23 k-points) on 16 vCPUs (AMD EPYC).", "r²SCAN+SOC single point with band energies (62 atoms, 3×3×3 k-mesh, with a search for the band edges over many further k-points): 79 s on 16 vCPUs (AMD EPYC).", "Together these used 50 vCPU-minutes.", "Of these, the runs added for a study of the band edges with spin–orbit coupling (methods run: r²SCAN, r²SCAN+SOC) used 35 vCPU-minutes.", "A calculation may also rest on runs that weren't added for it."]}}